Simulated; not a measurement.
{"series": "A radical breaks one of a surface atom's bonds (the surface: Si(100)-(2×1), with one F on each dimer atom; the site: 1; the bond: to *SiF (a dimer bond); the atom's end groups: F; the atom's bonds to the solid: 3; the atom that the radical attacks: the reacting one)", "what_changes": "the etchant", "about": "These values are gathered from the members' own records, and the series may have further members that aren't given here. A pair of members is compared in the methods that have both. The methods disagree on it if two put it in opposite orders, each by more than any stated margin, and it's otherwise too close to tell if one is within that margin. Signs are counted likewise. A percentage is null where the mean size is within the margin. Agreement between methods doesn't show that they're right.", "quantities": [{"quantity": "the largest rise on the whole way from the reactants to the products, any desorption included, in eV"}, {"quantity": "the reaction energy, in eV", "methods_and_checks": ["Plane-wave PAW DFT on slabs in the DFT code, with no zero-point terms. A learned potential proposed the structures, r²SCAN+rVV10 converged them, and any other method is a single point on those. For five abstractions of H from silanes and germane by H or Br atoms in the gas, whose measured activation energies are 0.03 to 0.22 eV, r²SCAN+rVV10 and HSE06-D3(BJ) gave no barrier, and CCSD(T) on r²SCAN+rVV10's paths was 67% too low, so all missed our mark. The highest step of one atom's removal didn't predict the measured activation energies of eight whole etches of Si and SiO₂, and missed our mark. Three of those, all by halogens or their atoms, had a stage for which no path to a stable product was found, and the other five were off by 0.8 eV on average (about 80%). RPBE has no dispersion term, so can put a state that dispersion binds, as it does a large adsorbed molecule, far too high. The methods' agreement is therefore also counted without it. A value “on a cluster” is a hybrid's on the slab, corrected to the named method on a cluster that is cut from it, and so isn't independent of that hybrid's."], "agreement": {"margin": 0.03, "all methods but RPBE and ωB97M-V on a cluster and CCSD(T) on a cluster": {"on_each_pair's_order": {"agree": 6, "disagree": 0}}, "all methods": {"on_each_pair's_order": {"agree": 5, "disagree": 1}}, "HSE06-D3(BJ) against r²SCAN+rVV10": {"on_each_pair's_order": {"agree": 6, "disagree": 0}, "mean_difference": 0.115, "mean_absolute_difference_as_percent_of_the_mean_size": 4.8}, "rev-vdW-DF2 against r²SCAN+rVV10": {"on_each_pair's_order": {"agree": 6, "disagree": 0}, "mean_difference": 0.0175, "mean_absolute_difference_as_percent_of_the_mean_size": 3.0}, "RPBE against r²SCAN+rVV10": {"on_each_pair's_order": {"agree": 5, "disagree": 1}, "mean_difference": 0.518, "mean_absolute_difference_as_percent_of_the_mean_size": 21.6}, "ωB97M-V on a cluster against r²SCAN+rVV10": {"on_each_pair's_order": {"agree": 3, "disagree": 0}, "mean_difference": 0.143, "mean_absolute_difference_as_percent_of_the_mean_size": 5.3}, "CCSD(T) on a cluster against r²SCAN+rVV10": {"on_each_pair's_order": {"agree": 3, "disagree": 0}, "mean_difference": 0.173, "mean_absolute_difference_as_percent_of_the_mean_size": 6.6}}}]}